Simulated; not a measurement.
{"formula": "Sr2LaIr9", "space_group": "R-3m", "property": "plasma frequency and Fermi velocity", "method": {"name": "r²SCAN", "program": "The DFT code and BoltzTraP2 26.3.1", "known_error": "In our tests on 28 metals, its plasma frequencies missed the measured ones by 13% in the median and were mostly too high, most of all in the magnets Fe and FeSn, at 1.7 and 2.6 times the measured."}, "notes": ["BoltzTraP2 interpolated the bands from 663 irreducible k-points. The sums over the Fermi surface are at 300 K, without spin–orbit coupling. The plasma frequency is Drude's, unscreened. All electrons are taken to have one mean free path λ, which isn't calculated. Correlations that make electrons heavier are left out."], "caution": "The crystal's structure or ground state is in some doubt; see the notes after the results.", "structure": {"cell": {"a": 5.408, "c": 26.387}, "sites": [["Sr", "6c", 0, 0, 0.1421], ["La", "3a", 0, 0, 0], ["Ir", "3b", 0, 0, 0.5], ["Ir", "6c", 0, 0, 0.3306], ["Ir", "18h", 0.1622, 0.8378, 0.4127]], "relaxed_in": "r²SCAN", "starting_structure": "a calculated one from the Alexandria database"}, "values": {"plasma_frequency_eV": 3.01, "rms_fermi_velocity_1e5_m_per_s": 2.89, "resistivity_times_mean_free_path_1e-16_ohm_m2": 17.0, "lowest_plasma_frequency_eV": 2.64, "highest_plasma_frequency_eV": 3.17, "resistivity_times_mean_free_path_along_best_axis_1e-16_ohm_m2": 15.3, "resistivity_times_mean_free_path_along_worst_axis_1e-16_ohm_m2": 21.5}, "ground_state": {"method": "r²SCAN", "program": "dft", "energy_above_hull_meV_per_atom": 50, "magnetic_order": "none"}, "notes_on_the_results": {"notes": ["The plasma frequency is 3.17 eV in the ab plane and 2.64 along c, with a root mean square of 3.01. On their own k-mesh, these sums have 0.77 states per eV and atom at the Fermi level.", "The resistivity times λ is 15.3 × 10⁻¹⁶ Ω m² in the ab plane and 21.5 along c, with a harmonic mean of 17.0.", "The remaining notes are on the crystal's structure and ground state.", "Spin–orbit coupling takes the ground state's density of states at the Fermi level from 0.80 to 0.97 per eV per atom. So large a change may come from a sharp peak, and is then unreliable."]}, "run_times": {"this_property": ["r²SCAN single point with band energies (12 atoms, 242 k-points, bands at 48 k-points): 25 s on 4 vCPUs (AMD EPYC).", "r²SCAN single point with band energies, 6 runs (12 atoms, 242 k-points): from 9 s (bands at 98 k-points) to 45 s (bands at 663 k-points) on 16 vCPUs (AMD EPYC), summing to 2.6 min.", "BoltzTraP2, band interpolation and Boltzmann transport, 4 runs (12 atoms, 9 bands): from 3 s (48 irreducible k-points) to 6 s (663 irreducible k-points) on 4 vCPUs (AMD EPYC), summing to 17 s.", "Together these used 45 vCPU-minutes."]}}